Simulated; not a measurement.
{"formula": "SrLaCu2Si2", "space_group": "P-3m1", "property": "surface energy and work function", "of": {"face": "(1 0 -1 0)", "termination": "Cu (out of CuSi), with Si (out of CuSi) at 1.20 Å and SrLa at 2.40 Å beneath it as cut"}, "method": {"name": "r²SCAN on a slab", "program": "dft", "known_error": "In our r²SCAN tests, work functions were 0.2 eV too low on average and up to 0.7 (37 faces of 16 crystals), and five elements' mean surface energies within 21% of measurement; compounds' are untested."}, "notes": ["The surface stress is rough: in our test on one face of a metal, it went from 0.8 to 1.9 N/m with the mesh and the thickness.", "The cut isn't flat, but goes round some atoms.", "The slab is bare and stoichiometric. A learned potential (PET-OMat) chose its cut and starting positions, from which r²SCAN relaxed it. A reconstruction may have been missed, and no other thickness was tried."], "caution": "Some of these results are doubtful; see the notes after them.", "structure": {"cell": {"a": 4.162, "c": 8.847}, "sites": [["Sr", "1a", 0, 0, 0], ["La", "1b", 0, 0, 0.5], ["Cu", "2d", "1/3", "2/3", 0.2575], ["Si", "2d", "1/3", "2/3", 0.7394]], "relaxed_in": "r²SCAN", "starting_structure": "a calculated one from the Alexandria database", "slab": {"atoms": 24, "thickness_A": 14.4, "surface_cell": {"a": 4.16, "b": 8.85, "gamma": 90.0}}}, "values": {"surface_energy_J_per_m2": 1.1, "work_function_eV": 3.8, "tensile_surface_stress_averaged_over_directions_N_per_m": 0.5, "outer_atoms_move_out_from_slab_middle_A": {"Cu": -0.3}}, "ground_state": {"method": "r²SCAN", "program": "dft", "energy_above_hull_meV_per_atom": 9, "magnetic_order": "none"}, "notes_on_the_results": {"notes": ["Those differ slightly, which adds to the error of any difference between the runs, and can by itself fail a check.", "The cut breaks 10.9 La–Cu (3.22 Å), 10.9 Sr–Cu (3.31 Å), 5.4 Cu–Si (2.40 Å), 5.4 La–Si (3.20 Å) and 5.4 Sr–Si (3.33 Å) bonds per nm², for the two new faces together."]}, "run_times": {"this_property": ["The learned potential PET-OMat, first guess at the structure, which DFT may not use (6 atoms): 8 s on 4 vCPUs (AMD EPYC).", "The learned potential PET-OMat, screening and relaxations of candidate slabs, 3 runs (at most 112 atoms): from 25 s (1 face) to 2.8 min (13 faces) on 16 vCPUs, summing to 3.9 min.", "r²SCAN relaxation in a fixed cell, 3 runs (cell with vacuum): from 29 s (24 atoms, 45 k-points, 4 steps) to 90 s (24 atoms, 45 k-points, 5 steps) on 16 vCPUs, summing to 2.7 min.", "r²SCAN single point, 3 runs: from 23 s (12 atoms, 832 k-points) to 92 s (30 atoms, 65 k-points, cell with vacuum) on 16 vCPUs, summing to 3.1 min.", "r²SCAN single point, 2 runs (6 atoms): 95 s (1,560 k-points) and 99 s (1,638 k-points) on 4 vCPUs (Intel Xeon).", "r²SCAN single point (24 atoms, 104 k-points, cell with vacuum): 73 s on 16 vCPUs (Intel Xeon).", "Together these used 3.2 vCPU-hours.", "These runs were for 3 cuts of its faces together."]}}